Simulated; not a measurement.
{"formula": "Rh2GeAs", "space_group": "Pmn2_1", "property": "relaxed structure and formation energy", "method": {"name": "r²SCAN", "program": "dft", "known_error": "On compounds other than oxides and halides in our tests, it missed measured formation enthalpies by 0.06 eV per atom and volumes by 1.6% on average. Its competing phases and elements may have used any of our builds. Put on one zero, their energies agreed within 0.13 meV per atom in nine of ten, but about one magnetic run in fifty ended in another state."}, "notes": ["A learned potential took the relaxation's first steps, and DFT finished it. No distortion of lower symmetry was looked for, except any that an order of spins or orbitals brings, so the crystal may be unstable against one.", "The hull is built from a list of measured and predicted phases of these elements, in the same method. Most of those were relaxed by a learned potential and then loosely by DFT, which in a few left the potential's cell as it was.", "In our tests the cohesive energies of 22 transition metals missed by 0.4 eV per atom on average, and a compound carries its elements' errors in proportion.", "The states at the Fermi level are averaged over about 0.1 eV.", "A label such as Rh1 counts that element's sites, in the structure's order.", "The formation energy is relative to fcc Rh, diamond Ge and black As (not its usual form)."], "values": {"formation_energy_eV_per_atom": -0.595, "energy_above_hull_meV_per_atom": 0, "cohesive_energy_eV_per_atom": 5.0, "band_gap_eV": 0.0, "states_at_fermi_level_per_eV_per_atom": 0.16, "unenhanced_sommerfeld_coefficient_mJ_per_K2_per_mol_of_atoms": 0.37, "density_g_per_cm3": 9.57, "volume_Å3_per_atom": 15.33, "magnetic_order": "none", "dimensions_of_bonding": 3, "is_polar": true, "nearest_neighbours_Å": {"Rh–As": 2.44, "Rh–Ge": 2.45}, "neighbours": {"Rh1": "3 Ge (1 at 2.45 and 2 at 2.48 Å), 3 As (1 at 2.54 and 2 at 2.61 Å) and 4 Rh (1 at 2.82, 1 at 2.87 and 2 at 3.06 Å)", "Rh2": "3 As (1 at 2.44 and 2 at 2.47 Å), 3 Ge (2 at 2.57 and 1 at 2.63 Å) and 4 Rh (1 at 2.82, 1 at 2.87 and 2 at 3.06 Å)", "Ge": "6 Rh at 2.45 to 2.63 Å and 2 As at 2.95 Å [2 more As at 3.42 to 3.52 Å]", "As": "6 Rh at 2.44 to 2.61 Å and 2 Ge at 2.95 Å"}, "shortest_distances_of_other_pairs_Å": {"Ge–Ge": 3.58}, "lowest_mixture_of_other_formulas": [{"formula": "Rh4Ge3As", "space_group": "Pm", "share_of_atoms": 0.5, "formation_energy_eV_per_atom": -0.584, "structure_is_from": "OQMD"}, {"formula": "Rh4GeAs3", "space_group": "Pm", "share_of_atoms": 0.5, "formation_energy_eV_per_atom": -0.566, "structure_is_from": "OQMD"}], "energy_above_that_mixture_meV_per_atom": -20}, "structure": {"cell": {"a": 3.575, "b": 5.554, "c": 6.177}, "sites": [["Rh", "2a", 0, 0.2484, 0], ["Rh", "2a", 0, 0.7533, 0.0989], ["Ge", "2a", 0, 0.5531, 0.7139], ["As", "2a", 0, 0.0645, 0.3772]], "relaxed_in": "r²SCAN", "before_relaxation": {"source": "a calculated one from the Open Quantum Materials Database", "space_group": "Pmn2_1", "cell": {"a": 3.589, "b": 5.601, "c": 6.228}, "sites": [["Rh", "2a", 0, 0.2456, 0], ["Rh", "2a", 0, 0.7508, 0.1013], ["Ge", "2a", 0, 0.5544, 0.7165], ["As", "2a", 0, 0.064, 0.3799]]}}, "notes_on_the_results": {"notes": ["Through its 3 As, each Rh shares a face with 1 Rh, and corners with 12 Rh (Rh–As–Rh 74 to 133°). That count leaves out Ge.", "Another structure of this formula, one from OQMD in space group Pmc2_1, lies 5 meV per atom below the crystal, which counts as a tie, and has nearly the same volume.", "No lower state came from starting with parallel spins."]}, "run_times": {"relaxation_and_ground_state": ["The learned potential PET-MAD, first guess at the structure, which DFT may not use (8 atoms): 12 s on 4 vCPUs (AMD EPYC).", "r²SCAN single point, 5 runs (8 atoms): from 11 s (90 k-points, spin-polarised) to 28 s (672 k-points) on 4 vCPUs (AMD EPYC), summing to 89 s.", "r²SCAN relaxation (8 atoms, 320 k-points, 7 steps): 13 s on 16 vCPUs (AMD EPYC).", "r²SCAN single point with band energies (8 atoms, 360 k-points, bands at 305 k-points): 11 s on 16 vCPUs (AMD EPYC).", "Together these used 13 vCPU-minutes."]}}